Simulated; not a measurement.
{"material": "amorphous SiO₂/largely crystalline HfO₂ with an oxide layer of Pr", "family": "dipole layers between amorphous silica and largely crystalline hafnia", "design": {"dopant": "Pr", "codopant": null, "share": 50}, "added_cations_1e14_per_cm2": {"Pr": 7.26}, "method": "Learned potentials made this structure. NEP89 quenched the two films, and PET-MAD relaxed them, and then, with every mass set to 25 u, melted the middle of the stack at 5000 K, held it at 3200 K for 4.5 ps, cooled it to 1400 K in 9 ps and then to 100 K, and relaxed it. r²SCAN in our DFT code at 500 eV (PAW, Γ point, dipole correction) then relaxed it for up to 12 steps, towards 0.12 eV/Å. Atoms tagged 0 stayed where the potentials put them, and those tagged 2 moved as one body. The undoped stacks' and crystalline oxides' values were calculated beforehand in our DFT code, with the same PAW files. A threshold shift is the vacuum step of a blank, which is the same stack with a layer of HfO₂, less this stack's. The learned potential is poor for open 4f shells, so it melted La in place of Pr, and only the DFT relaxation tells the two apart. There Pr is trivalent, with its 4f electrons held in the core, so their levels are left out of the gap.", "check_against_measurements": "This method missed its check: for six elements, differences between mean shifts were 0.32 V off, where 0.25 was allowed and predicting no change gives 0.44. That supports a large change's direction, and not its size. The other quantities are unchecked. No measured shift was compared for Pr.", "limits": "There is no silicon channel, gate metal or fixed charge, and the layer was put at the interface by hand. The potentials have no explicit long-range electrostatics. PET-MAD's energies favour large dipoles more than r²SCAN's do, so it probably exaggerates differences between layers. The slab's free faces can set its gap. The melt's height is fixed by an assumed volume for each oxide, which the added thickness mostly repeats.", "note": "This is one small glass. Its step scatters from glass to glass by 0.6 to 1.2 V, depending on the layer, so only the mean of many is a prediction. A state's shares are as our DFT code divides it among the atoms, and another division would give other shares.", "caution": "Some of these results are doubtful; see the notes after them.", "zero_of_the_shifts": "The blank only adds HfO₂ to HfO₂, which should shift nothing, yet its vacuum step lies 0.26 ± 0.05 V from that of the stack with no layer, for an unknown cause. So the zero of these shifts is unsure by about that much, and those from the blank were mostly more negative than the measured ones.", "threshold_shift_of_all_cells_V": {"mean": -0.682, "standard_error": 0.071, "cells": 128, "mean_from_the_stack_with_no_layer": -0.417}, "r2SCAN": {"vacuum_step_hafnia_less_silica_eV": -1.327, "slab_gap_eV": 4.32, "highest_filled_state_shares": {"Si": 0.01, "O": 0.94, "Hf": 0.03, "Pr": 0.02}, "lowest_empty_state_shares": {"Si": 0.0, "O": 0.41, "Hf": 0.56, "Pr": 0.03}, "threshold_shift_V": -0.201, "largest_force_left_eV_per_angstrom": 0.601, "dopants": {"Pr": {"effective_coordination_number": 5.05, "oxygen_bond_angstrom": 2.418, "share_of_its_oxygens_on_Si": 0.48, "share_of_its_oxygens_on_Hf": 0.48}}, "Si_O_Si_bridges": 42, "oxygens_on_one_Si": 12, "O_O_bonds": 0}, "structure_from_the_learned_potentials": {"cell_angstrom": [10.5, 10.5, 30.0], "elements": "Si O O O O O O O O O Si O Si O O Si Si Si O O O O Si O O O O O Si O O Si O O O Si Si O O O O O O O O Si O Si O O Si Si Si O Si Si Si Si O O Si O O Si O O O Si O O Si O O O Hf Hf Hf O O Hf Hf O O O O Hf O O O Hf O O Hf O O O Hf O O Hf Hf Hf O Hf O O O O Hf O Hf O O O Hf Hf O O O O Hf O Hf O Hf O O O O Hf O O O O O O O Hf O O O O Hf Hf Pr Pr Pr Pr O O O O Pr Pr Pr O O Pr O O O O O O", "tags": "10111111100010110000100100100100111111000100100010111111100011001100011121121111111122221112121212122121122122222111212221212212122211211121122211111111111111111111", "positions_angstrom": [[8.837, 4.289, 13.247], [1.604, 3.578, 8.879], [8.971, 1.687, 9.833], [0.51, 2.695, 11.14], [8.818, 5.833, 12.528], [7.989, 9.727, 10.153], [7.012, 10.292, 12.612], [5.584, 5.121, 10.983], [7.101, 7.779, 11.895], [5.848, 6.997, 9.241], [1.526, 3.075, 7.346], [8.261, 9.441, 5.614], [9.487, 2.141, 11.282], [1.726, 1.472, 7.28], [9.559, 8.36, 12.016], [10.304, 9.838, 11.985], [8.939, 3.014, 6.261], [4.393, 4.19, 7.288], [9.164, 0.213, 7.738], [5.529, 4.785, 6.229], [4.224, 1.187, 10.541], [5.599, 0.946, 6.443], [9.341, 0.075, 6.12], [1.475, 10.017, 15.789], [7.541, 5.536, 7.799], [2.897, 3.779, 6.682], [3.314, 1.773, 13.145], [0.413, 10.182, 5.858], [8.28, 0.438, 9.058], [1.832, 7.125, 12.697], [4.138, 5.215, 8.52], [7.196, 8.347, 6.247], [1.212, 5.227, 10.934], [0.744, 9.86, 13.273], [0.365, 10.028, 10.469], [4.695, 2.374, 13.921], [1.459, 9.121, 9.685], [10.057, 3.704, 14.088], [1.435, 9.415, 8.098], [3.192, 10.084, 6.21], [8.231, 4.339, 5.557], [9.544, 0.807, 12.244], [5.116, 2.912, 7.983], [6.744, 0.899, 8.773], [8.473, 6.772, 9.975], [7.1, 5.345, 6.239], [7.702, 2.66, 7.284], [7.386, 6.855, 8.743], [5.401, 9.343, 10.773], [7.171, 6.848, 5.559], [1.555, 3.737, 10.477], [4.766, 5.927, 9.86], [3.946, 2.267, 11.67], [8.563, 3.278, 11.967], [4.275, 10.166, 10.014], [8.583, 7.125, 11.565], [6.893, 9.356, 11.345], [1.708, 10.411, 6.842], [7.702, 8.119, 7.776], [9.097, 1.572, 5.469], [4.786, 7.462, 16.151], [8.899, 8.416, 15.383], [4.488, 10.1, 8.439], [6.295, 1.896, 7.581], [1.187, 7.585, 10.049], [2.866, 9.506, 10.358], [5.653, 8.899, 6.264], [4.717, 10.113, 6.83], [10.487, 3.394, 6.771], [3.043, 3.433, 11.059], [1.958, 6.665, 11.18], [3.528, 6.6, 10.681], [4.706, 5.952, 24.531], [3.706, 5.917, 20.7], [5.149, 5.95, 19.185], [6.145, 9.455, 23.004], [10.379, 2.362, 18.988], [3.849, 4.324, 18.809], [1.171, 5.983, 20.814], [7.805, 0.693, 20.36], [2.618, 7.684, 20.445], [6.429, 2.425, 20.854], [6.454, 0.722, 18.848], [6.479, 5.961, 20.855], [2.264, 5.954, 24.48], [0.894, 2.454, 22.999], [9.957, 9.454, 24.531], [5.03, 0.705, 22.713], [3.716, 9.472, 20.628], [5.126, 2.42, 19.079], [4.904, 2.606, 17.115], [10.279, 7.704, 22.716], [5.173, 9.382, 19.12], [5.031, 7.703, 22.718], [3.654, 2.455, 20.507], [10.28, 4.205, 22.715], [10.43, 9.49, 19.278], [2.264, 2.455, 24.472], [6.45, 9.417, 20.784], [8.811, 4.203, 24.108], [6.148, 2.454, 23.009], [7.709, 4.159, 20.443], [9.957, 5.954, 24.531], [7.877, 7.683, 20.365], [1.174, 9.49, 20.879], [5.03, 4.203, 22.717], [2.306, 0.702, 22.517], [8.973, 9.429, 20.715], [0.896, 5.955, 23.005], [2.264, 9.458, 24.478], [3.558, 4.202, 24.105], [7.515, 2.457, 24.487], [7.558, 4.2, 22.524], [1.233, 0.685, 18.824], [2.46, 4.224, 20.396], [0.106, 6.131, 18.839], [7.558, 0.709, 22.524], [1.148, 2.454, 20.819], [7.557, 7.704, 22.523], [4.705, 9.453, 24.528], [3.558, 0.702, 24.103], [8.952, 2.553, 20.427], [6.145, 5.953, 23.007], [6.478, 4.16, 18.865], [3.559, 7.702, 24.106], [7.515, 9.457, 24.478], [4.038, 7.666, 18.962], [2.308, 4.206, 22.518], [3.946, 0.584, 18.758], [8.81, 7.703, 24.107], [9.959, 2.453, 24.528], [10.279, 0.703, 22.713], [1.28, 7.813, 18.888], [1.081, 4.229, 18.825], [4.706, 2.451, 24.531], [5.236, 6.135, 17.078], [2.087, 2.386, 16.006], [2.562, 0.709, 20.391], [7.515, 5.955, 24.48], [5.365, 1.245, 14.832], [8.925, 5.743, 19.99], [2.308, 7.704, 22.522], [0.895, 9.454, 23.003], [8.811, 0.704, 24.107], [7.403, 2.852, 16.293], [0.292, 1.421, 14.694], [7.124, 9.863, 14.759], [1.04, 8.016, 14.76], [9.171, 3.184, 17.671], [9.23, 7.89, 18.724], [8.482, 1.159, 15.39], [10.226, 6.118, 16.921], [3.376, 0.51, 16.435], [5.68, 5.512, 13.148], [3.199, 4.278, 16.509], [9.228, 0.586, 18.842], [6.598, 7.667, 18.84], [8.105, 6.925, 16.667], [4.541, 3.853, 14.587], [5.332, 2.78, 12.421], [5.94, 7.432, 14.956], [5.024, 8.984, 16.87], [3.274, 7.155, 15.649], [7.503, 4.42, 14.232]]}, "structure_after_r2SCAN": {"cell_angstrom": [10.5, 10.5, 30.0], "elements": "Si O O O O O O O O O Si O Si O O Si Si Si O O O O Si O O O O O Si O O Si O O O Si Si O O O O O O O O Si O Si O O Si Si Si O Si Si Si Si O O Si O O Si O O O Si O O Si O O O Hf Hf Hf O O Hf Hf O O O O Hf O O O Hf O O Hf O O O Hf O O Hf Hf Hf O Hf O O O O Hf O Hf O O O Hf Hf O O O O Hf O Hf O Hf O O O O Hf O O O O O O O Hf O O O O Hf Hf Pr Pr Pr Pr O O O O Pr Pr Pr O O Pr O O O O O O", "tags": "10111111100010110000100100100100111111000100100010111111100011001100011121121111111122221112121212122121122122222111212221212212122211211121122211111111111111111111", "positions_angstrom": [[9.098, 4.399, 13.132], [1.604, 3.578, 8.879], [8.967, 1.683, 9.845], [0.56, 2.633, 11.129], [8.977, 5.891, 12.363], [8.05, 9.693, 10.089], [7.117, 10.327, 12.514], [5.615, 5.089, 10.902], [7.267, 7.794, 11.771], [5.848, 6.997, 9.241], [1.526, 3.075, 7.346], [8.261, 9.441, 5.614], [9.524, 2.133, 11.27], [1.726, 1.472, 7.28], [9.721, 8.424, 11.96], [10.477, 9.882, 11.978], [8.939, 3.014, 6.261], [4.393, 4.19, 7.288], [9.164, 0.213, 7.738], [5.529, 4.785, 6.229], [4.052, 1.053, 10.533], [5.599, 0.946, 6.443], [9.341, 0.075, 6.12], [1.418, 10.081, 16.109], [7.541, 5.536, 7.799], [2.897, 3.779, 6.682], [3.642, 1.818, 13.228], [0.413, 10.182, 5.858], [8.28, 0.438, 9.058], [1.822, 7.104, 12.65], [4.138, 5.215, 8.52], [7.196, 8.347, 6.247], [1.244, 5.167, 10.949], [0.974, 9.962, 13.23], [0.516, 10.065, 10.464], [5.131, 2.546, 13.66], [1.492, 9.046, 9.66], [10.338, 3.794, 13.893], [1.435, 9.415, 8.098], [3.192, 10.084, 6.21], [8.231, 4.339, 5.557], [9.64, 0.804, 12.242], [5.116, 2.912, 7.983], [6.744, 0.899, 8.773], [8.575, 6.792, 9.878], [7.1, 5.345, 6.239], [7.702, 2.66, 7.284], [7.386, 6.855, 8.743], [5.463, 9.306, 10.768], [7.171, 6.848, 5.559], [1.602, 3.686, 10.479], [4.769, 5.921, 9.845], [4.035, 2.199, 11.62], [8.645, 3.3, 11.977], [4.284, 10.048, 10.011], [8.769, 7.214, 11.433], [6.966, 9.367, 11.29], [1.708, 10.411, 6.842], [7.702, 8.119, 7.776], [9.097, 1.572, 5.469], [5.126, 7.744, 15.675], [9.14, 8.548, 14.967], [4.488, 10.1, 8.439], [6.295, 1.896, 7.581], [1.139, 7.516, 10.014], [2.944, 9.242, 10.322], [5.653, 8.899, 6.264], [4.717, 10.113, 6.83], [10.487, 3.394, 6.771], [3.072, 3.356, 11.08], [1.964, 6.622, 11.146], [3.526, 6.57, 10.662], [5.338, 6.281, 23.817], [4.305, 6.27, 20.095], [5.736, 6.255, 18.599], [6.777, 9.784, 22.291], [11.014, 2.761, 18.458], [4.402, 4.686, 18.223], [1.769, 6.303, 20.115], [8.49, 1.017, 19.624], [3.205, 8.02, 19.748], [7.059, 2.768, 20.135], [7.115, 1.139, 18.081], [7.113, 6.268, 20.138], [2.896, 6.283, 23.766], [1.526, 2.783, 22.285], [10.589, 9.783, 23.817], [5.662, 1.034, 21.999], [4.359, 9.761, 20.016], [5.633, 2.756, 18.525], [5.147, 2.904, 16.602], [10.911, 8.033, 22.003], [5.785, 9.69, 18.493], [5.663, 8.032, 22.004], [4.226, 2.785, 19.932], [10.912, 4.534, 22.001], [11.156, 9.853, 18.238], [2.896, 2.783, 23.759], [7.091, 9.774, 20.078], [9.442, 4.531, 23.394], [6.78, 2.783, 22.296], [8.415, 4.416, 19.589], [10.589, 6.282, 23.817], [8.553, 8.048, 19.641], [1.791, 9.813, 20.057], [5.662, 4.532, 22.003], [2.938, 1.03, 21.804], [9.617, 9.794, 19.81], [1.528, 6.284, 22.291], [2.896, 9.786, 23.764], [4.19, 4.53, 23.391], [8.147, 2.786, 23.773], [8.19, 4.528, 21.81], [1.987, 1.14, 18.167], [3.053, 4.587, 19.746], [0.684, 6.449, 18.187], [8.19, 1.038, 21.81], [1.738, 2.832, 20.146], [8.189, 8.033, 21.809], [5.337, 9.782, 23.815], [4.19, 1.031, 23.389], [9.618, 2.769, 19.96], [6.776, 6.282, 22.293], [6.954, 4.469, 18.162], [4.191, 8.031, 23.392], [8.147, 9.786, 23.764], [4.668, 7.992, 18.334], [2.94, 4.534, 21.805], [4.596, 0.872, 18.202], [9.442, 8.032, 23.393], [10.59, 2.781, 23.814], [10.911, 1.032, 21.999], [1.938, 8.044, 18.142], [1.722, 4.565, 18.117], [5.338, 2.78, 23.818], [5.797, 6.449, 16.49], [2.192, 2.644, 15.765], [3.192, 0.983, 19.768], [8.147, 6.284, 23.766], [5.981, 1.585, 14.597], [9.554, 6.156, 19.428], [2.94, 8.032, 21.809], [1.527, 9.783, 22.289], [9.443, 1.032, 23.394], [7.709, 3.059, 16.055], [0.488, 1.572, 14.446], [7.334, 10.07, 14.675], [1.255, 8.036, 14.706], [9.465, 3.92, 17.716], [9.881, 8.163, 17.96], [8.847, 1.338, 15.236], [10.877, 6.373, 16.225], [3.483, 0.837, 16.152], [6.118, 5.78, 12.956], [3.506, 4.553, 16.037], [9.947, 1.045, 18.061], [7.24, 8.003, 18.12], [8.527, 6.897, 16.172], [4.899, 4.09, 14.144], [5.55, 2.655, 12.06], [6.128, 7.771, 14.372], [5.407, 9.316, 16.277], [3.585, 7.324, 15.387], [7.867, 4.654, 14.23]]}, "notes_on_the_results": {"known_limit": "Where our DFT code holds a lanthanide's 4f shell in the core, it uses pslibrary's PAW files with an added f projector. That projector was set by agreement with VASP, so a repeat in VASP isn't wholly independent. "}, "run_times": ["melt and quench of 2 cells with the learned potential PET-MAD, 64 runs (164 atoms): 1,977 to 4,476 s each on 4 vCPUs (AMD EPYC, Intel Xeon).", "r²SCAN relaxation in our DFT code, 128 runs (164 atoms): 141 to 1,120 s each on 16 vCPUs (AMD EPYC, Intel Xeon).", "HSE06 single point in our DFT code, 4 runs (164 atoms): 504 to 854 s each on 16 vCPUs (AMD EPYC, Intel Xeon)."]}